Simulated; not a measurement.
{"material": "amorphous SiO₂/largely crystalline HfO₂ with an oxide layer of 75% Ta and 25% Mg", "family": "dipole layers between amorphous silica and largely crystalline hafnia", "design": {"dopant": "Mg", "codopant": "Ta", "share": 75}, "added_cations_1e14_per_cm2": {"Mg": 1.81, "Ta": 5.44}, "method": "Learned potentials made this structure. NEP89 quenched the two films, and PET-MAD relaxed them, and then, with every mass set to 25 u, melted the middle of the stack at 5000 K, held it at 3200 K for 4.5 ps, cooled it to 1400 K in 9 ps and then to 100 K, and relaxed it. r²SCAN at 500 eV (PAW, Γ point, dipole correction) then relaxed it for up to 12 steps, towards 0.12 eV/Å. Atoms tagged 0 stayed where the potentials put them, and those tagged 2 moved as one body. The undoped stacks' and crystalline oxides' values were calculated beforehand in the DFT code, with the same PAW files. A threshold shift is the vacuum step of a blank, which is the same stack with a layer of HfO₂, less this stack's.", "check_against_measurements": "This method missed its check: for six elements, differences between mean shifts were 0.32 V off, where 0.25 was allowed and predicting no change gives 0.44. That supports a large change's direction, and not its size. The other quantities are unchecked.", "limits": "There is no silicon channel, gate metal or fixed charge, and the layer was put at the interface by hand. The potentials have no explicit long-range electrostatics. PET-MAD's energies favour large dipoles more than r²SCAN's do, so it probably exaggerates differences between layers. The slab's free faces can set its gap. The melt's height is fixed by an assumed volume for each oxide, which the added thickness mostly repeats.", "note": "This is one small glass. Its step scatters from glass to glass by 0.6 to 1.2 V, depending on the layer, so only the mean of many is a prediction. A state's shares are as the DFT code divides it among the atoms, and another division would give other shares.", "zero_of_the_shifts": "The blank only adds HfO₂ to HfO₂, which should shift nothing, yet its vacuum step lies 0.26 ± 0.05 V from that of the stack with no layer, for an unknown cause. So the zero of these shifts is unsure by about that much, and those from the blank were mostly more negative than the measured ones. This layer's mean shift is negative from the blank and positive from the stack with no layer, so the calculation doesn't show which way it moves a threshold.", "threshold_shift_of_all_cells_V": {"mean": -0.148, "standard_error": 0.067, "cells": 127, "mean_from_the_stack_with_no_layer": 0.116}, "r2SCAN": {"vacuum_step_hafnia_less_silica_eV": -0.521, "slab_gap_eV": 3.881, "highest_filled_state_shares": {"O": 0.94, "Si": 0.0, "Hf": 0.05, "Ta": 0.0, "Mg": 0.0}, "lowest_empty_state_shares": {"O": 0.36, "Si": 0.01, "Hf": 0.03, "Ta": 0.59, "Mg": 0.01}, "threshold_shift_V": -0.98, "largest_force_left_eV_per_angstrom": 0.102, "dopants": {"Mg": {"effective_coordination_number": 4.16, "oxygen_bond_angstrom": 1.946, "share_of_its_oxygens_on_Si": 0.12, "share_of_its_oxygens_on_Hf": 0.38}, "Ta": {"effective_coordination_number": 4.8, "oxygen_bond_angstrom": 1.914, "share_of_its_oxygens_on_Si": 0.25, "share_of_its_oxygens_on_Hf": 0.46}}, "Si_O_Si_bridges": 44, "oxygens_on_one_Si": 8, "O_O_bonds": 0}, "structure_from_the_learned_potentials": {"cell_angstrom": [10.5, 10.5, 29.0], "elements": "O Si O O O O Si O O O Si O O O Si O O Si O Si O Si O O O Si O Si Si O Si Si O O O O Si O O O O O Si O O O O O Si Si Si Si O O O O O O O O Si O O Si Si Si O O Si O Si O O Hf O Hf Hf Hf Hf O Hf O Hf Hf O O Hf O Hf O Hf O Hf O O Hf O O O Hf O Hf O O O O O O O O O O Hf O O O O O O O O O O O Hf Hf Hf O Hf O O Hf O O O O Hf O Hf O Hf O O O O O Ta Ta Ta O O O Mg O O O O O O O Ta O Ta O Mg Ta O O O", "tags": "0101000010011010010001010111010000100011110111101101010110111110100100111122112212211212121122221111122122211221212221111222122111121211122221211111111111111111111111111", "positions_angstrom": [[2.121, 7.28, 5.023], [6.871, 9.09, 9.524], [10.264, 1.556, 7.758], [6.669, 7.344, 15.37], [2.691, 8.242, 7.512], [8.355, 8.876, 6.577], [4.831, 10.38, 5.907], [0.05, 10.174, 5.797], [5.396, 10.06, 14.613], [6.27, 8.581, 8.145], [0.687, 0.964, 6.534], [2.154, 10.105, 11.935], [1.555, 2.803, 9.608], [10.127, 7.461, 5.394], [1.371, 8.83, 12.64], [0.096, 8.623, 7.81], [5.405, 4.219, 6.173], [4.831, 5.422, 9.922], [1.073, 3.748, 7.363], [0.381, 2.865, 8.517], [3.674, 9.359, 5.328], [8.944, 3.108, 10.388], [3.021, 3.514, 5.5], [6.925, 0.225, 9.495], [0.8, 4.905, 5.039], [6.19, 6.184, 14.313], [9.38, 4.084, 11.593], [4.546, 0.919, 14.122], [0.868, 6.426, 5.607], [4.064, 4.003, 10.216], [1.425, 3.586, 5.787], [3.498, 0.993, 8.129], [4.831, 1.484, 5.432], [4.603, 10.494, 7.499], [7.814, 2.349, 13.329], [6.742, 6.724, 6.416], [9.913, 8.779, 6.348], [4.023, 2.496, 7.731], [3.443, 0.721, 9.783], [1.839, 4.953, 11.121], [9.454, 1.521, 10.466], [9.726, 3.912, 14.672], [6.857, 8.356, 6.659], [3.739, 6.57, 10.275], [2.009, 7.437, 12.1], [9.578, 3.705, 9.051], [5.558, 7.079, 13.071], [1.055, 6.288, 7.225], [2.212, 6.519, 10.813], [6.374, 7.207, 11.675], [1.317, 7.613, 8.115], [8.801, 8.822, 11.473], [0.813, 2.128, 5.384], [10.301, 8.909, 12.031], [2.126, 0.716, 7.277], [4.471, 0.733, 12.466], [5.26, 2.16, 14.816], [6.137, 9.443, 5.663], [6.146, 5.809, 10.841], [1.299, 7.198, 9.659], [3.178, 0.797, 11.442], [7.371, 2.585, 10.51], [2.051, 4.725, 18.249], [5.452, 5.758, 6.786], [7.875, 0.997, 10.534], [3.242, 7.932, 5.995], [4.287, 6.706, 6.179], [5.954, 8.471, 10.72], [4.372, 2.923, 6.188], [5.309, 5.519, 8.393], [2.546, 3.548, 10.678], [8.447, 8.693, 9.873], [7.578, 2.23, 16.472], [7.6, 5.689, 18.365], [2.405, 3.503, 21.956], [4.156, 4.917, 22.442], [5.778, 3.544, 16.289], [9.338, 3.108, 19.924], [4.155, 10.164, 22.455], [5.91, 6.029, 22.162], [5.795, 8.644, 19.811], [9.404, 3.499, 21.96], [0.655, 4.914, 22.442], [2.49, 8.524, 19.788], [0.655, 0.404, 16.396], [2.405, 0.777, 22.159], [9.517, 8.653, 19.83], [4.154, 8.79, 23.927], [0.754, 0.712, 18.536], [7.651, 3.542, 23.914], [4.048, 0.768, 18.784], [5.909, 4.575, 18.198], [9.406, 2.248, 23.544], [2.404, 8.751, 21.972], [4.152, 3.545, 23.913], [0.656, 10.163, 22.455], [9.762, 9.757, 18.247], [9.319, 6.92, 18.702], [9.896, 7.858, 15.796], [9.235, 3.428, 16.622], [6.763, 7.395, 18.686], [7.657, 4.915, 22.445], [0.655, 6.349, 23.973], [7.73, 9.629, 20.263], [4.156, 1.106, 23.972], [5.902, 3.505, 21.958], [5.903, 8.752, 21.972], [8.384, 9.671, 14.292], [5.56, 2.076, 18.022], [0.656, 1.105, 23.974], [0.658, 3.543, 23.913], [0.621, 4.729, 20.299], [2.406, 7.496, 23.551], [4.097, 4.617, 20.348], [7.661, 6.349, 23.976], [9.405, 0.772, 22.164], [5.907, 0.777, 22.162], [9.508, 4.444, 18.394], [2.368, 6.038, 15.156], [5.74, 10.121, 18.422], [0.656, 9.937, 20.309], [9.407, 6.027, 22.157], [9.404, 8.748, 21.97], [4.155, 6.35, 23.971], [5.722, 3.441, 19.838], [7.654, 10.162, 22.457], [5.906, 2.253, 23.542], [7.629, 4.709, 20.239], [2.426, 3.41, 19.821], [9.381, 1.851, 18.175], [7.637, 9.91, 16.759], [2.406, 2.253, 23.541], [4.142, 2.144, 20.207], [2.404, 6.029, 22.157], [8.095, 10.364, 11.754], [0.77, 2.929, 16.493], [7.339, 1.001, 18.13], [7.656, 1.104, 23.977], [9.407, 7.495, 23.551], [0.656, 8.79, 23.927], [5.907, 7.498, 23.553], [4.128, 7.525, 19.646], [7.651, 8.789, 23.929], [0.837, 7.322, 20.05], [0.173, 1.225, 13.752], [2.143, 3.3, 14.545], [6.911, 9.199, 15.237], [8.564, 3.985, 13.301], [1.389, 1.585, 15.042], [2.453, 1.966, 18.327], [0.417, 5.617, 16.617], [7.737, 4.808, 16.497], [8.898, 0.748, 13.341], [7.925, 7.609, 12.107], [7.489, 2.13, 19.853], [4.085, 9.97, 20.385], [1.632, 7.531, 17.699], [3.035, 0.697, 14.7], [5.358, 5.053, 14.997], [2.656, 2.329, 11.739], [1.14, 7.38, 15.852], [3.802, 3.767, 16.637], [2.161, 4.385, 16.112], [1.436, 8.652, 14.251], [9.619, 9.682, 16.301], [0.558, 5.947, 18.678], [7.466, 5.454, 13.582], [2.48, 9.972, 18.373], [0.625, 2.172, 20.04]]}, "structure_after_r2SCAN": {"cell_angstrom": [10.5, 10.5, 29.0], "elements": "O Si O O O O Si O O O Si O O O Si O O Si O Si O Si O O O Si O Si Si O Si Si O O O O Si O O O O O Si O O O O O Si Si Si Si O O O O O O O O Si O O Si Si Si O O Si O Si O O Hf O Hf Hf Hf Hf O Hf O Hf Hf O O Hf O Hf O Hf O Hf O O Hf O O O Hf O Hf O O O O O O O O O O Hf O O O O O O O O O O O Hf Hf Hf O Hf O O Hf O O O O Hf O Hf O Hf O O O O O Ta Ta Ta O O O Mg O O O O O O O Ta O Ta O Mg Ta O O O", "tags": "0101000010011010010001010111010000100011110111101101010110111110100100111122112212211212121122221111122122211221212221111222122111121211122221211111111111111111111111111", "positions_angstrom": [[2.121, 7.28, 5.023], [6.833, 9.123, 9.523], [10.264, 1.556, 7.758], [6.479, 7.526, 15.296], [2.691, 8.242, 7.512], [8.355, 8.876, 6.577], [4.831, 10.38, 5.907], [0.05, 10.174, 5.797], [5.189, 10.316, 14.723], [6.27, 8.581, 8.145], [0.687, 0.964, 6.534], [2.036, 10.18, 11.901], [1.541, 2.851, 9.614], [10.127, 7.461, 5.394], [1.273, 8.907, 12.63], [0.096, 8.623, 7.81], [5.405, 4.219, 6.173], [4.79, 5.479, 9.919], [1.073, 3.748, 7.363], [0.381, 2.865, 8.517], [3.674, 9.359, 5.328], [8.877, 3.19, 10.355], [3.021, 3.514, 5.5], [6.937, 0.252, 9.427], [0.8, 4.905, 5.039], [5.894, 6.357, 14.31], [9.17, 4.229, 11.546], [4.334, 1.123, 14.133], [0.868, 6.426, 5.607], [4.027, 4.061, 10.226], [1.425, 3.586, 5.787], [3.498, 0.993, 8.129], [4.831, 1.484, 5.432], [4.603, 10.494, 7.499], [7.568, 2.43, 13.181], [6.742, 6.724, 6.416], [9.913, 8.779, 6.348], [4.023, 2.496, 7.731], [3.406, 0.756, 9.783], [1.805, 5.015, 11.136], [9.407, 1.606, 10.504], [9.348, 4.055, 14.63], [6.857, 8.356, 6.659], [3.688, 6.624, 10.248], [1.948, 7.523, 12.095], [9.58, 3.726, 9.024], [5.316, 7.231, 13.022], [1.055, 6.288, 7.225], [2.173, 6.579, 10.829], [6.235, 7.314, 11.692], [1.317, 7.613, 8.115], [8.696, 8.874, 11.505], [0.813, 2.128, 5.384], [10.199, 8.94, 12.037], [2.126, 0.716, 7.277], [4.353, 0.796, 12.494], [4.994, 2.434, 14.746], [6.137, 9.443, 5.663], [6.081, 5.906, 10.848], [1.26, 7.222, 9.657], [3.092, 0.853, 11.44], [7.307, 2.637, 10.373], [1.685, 4.947, 18.235], [5.452, 5.758, 6.786], [7.832, 1.061, 10.487], [3.242, 7.932, 5.995], [4.287, 6.706, 6.179], [5.862, 8.567, 10.703], [4.372, 2.923, 6.188], [5.309, 5.519, 8.393], [2.51, 3.611, 10.694], [8.379, 8.677, 9.907], [7.243, 2.427, 16.47], [7.262, 5.914, 18.358], [2.023, 3.768, 21.941], [3.773, 5.182, 22.427], [5.452, 3.774, 16.294], [8.97, 3.343, 19.921], [3.773, 10.429, 22.44], [5.528, 6.294, 22.146], [5.419, 8.891, 19.802], [9.022, 3.764, 21.945], [0.273, 5.18, 22.427], [2.123, 8.786, 19.785], [0.357, 0.639, 16.359], [2.023, 1.042, 22.144], [9.147, 8.892, 19.802], [3.772, 9.056, 23.912], [0.399, 0.96, 18.543], [7.269, 3.807, 23.899], [3.681, 1.015, 18.76], [5.564, 4.818, 18.184], [9.024, 2.514, 23.528], [2.022, 9.016, 21.957], [3.77, 3.81, 23.897], [0.274, 10.428, 22.44], [9.505, 9.926, 18.21], [8.973, 7.15, 18.659], [9.619, 8.088, 15.728], [8.896, 3.627, 16.608], [6.443, 7.614, 18.768], [7.275, 5.18, 22.43], [0.273, 6.614, 23.957], [7.376, 9.938, 20.195], [3.774, 1.371, 23.957], [5.52, 3.77, 21.943], [5.521, 9.017, 21.957], [8.175, 9.922, 14.35], [5.212, 2.303, 18.006], [0.274, 1.37, 23.958], [0.276, 3.808, 23.897], [0.244, 4.991, 20.285], [2.023, 7.761, 23.536], [3.723, 4.868, 20.322], [7.279, 6.614, 23.96], [9.023, 1.037, 22.149], [5.525, 1.042, 22.146], [9.166, 4.665, 18.371], [2.095, 6.215, 15.17], [5.355, 10.337, 18.384], [0.27, 10.198, 20.304], [9.024, 6.292, 22.142], [9.021, 9.014, 21.955], [3.773, 6.615, 23.956], [5.352, 3.693, 19.827], [7.272, 10.428, 22.442], [5.524, 2.518, 23.527], [7.279, 4.959, 20.22], [2.066, 3.654, 19.817], [9.028, 2.047, 18.182], [7.354, 10.067, 16.824], [2.024, 2.518, 23.526], [3.781, 2.393, 20.183], [2.022, 6.294, 22.141], [8.013, 10.433, 11.72], [0.43, 3.136, 16.451], [6.97, 1.203, 18.151], [7.274, 1.369, 23.962], [9.025, 7.76, 23.536], [0.274, 9.055, 23.912], [5.525, 7.763, 23.538], [3.756, 7.796, 19.61], [7.269, 9.054, 23.913], [0.47, 7.572, 20.026], [-0.001, 1.431, 13.654], [1.846, 3.513, 14.528], [6.695, 9.394, 15.262], [8.246, 4.092, 13.214], [1.134, 1.786, 15.011], [2.081, 2.212, 18.325], [0.08, 5.822, 16.574], [7.405, 5.005, 16.482], [8.732, 0.9, 13.307], [7.773, 7.715, 12.183], [7.116, 2.384, 19.833], [3.713, 10.236, 20.368], [1.312, 7.746, 17.676], [2.808, 0.916, 14.683], [4.988, 5.34, 15.082], [2.595, 2.391, 11.747], [0.846, 7.554, 15.844], [3.469, 3.925, 16.662], [1.848, 4.58, 16.119], [1.284, 8.783, 14.237], [9.351, 9.894, 16.284], [0.202, 6.184, 18.669], [7.056, 5.481, 13.544], [2.118, 10.212, 18.36], [0.262, 2.427, 20.042]]}, "run_times": ["melt and quench of 2 cells with the learned potential PET-MAD, 64 runs (169 atoms): 2,224 to 4,476 s each on 4 vCPUs (AMD EPYC, Intel Xeon).", "r²SCAN relaxation, 128 runs (169 atoms): 119 to 1,225 s each on 16 vCPUs (AMD EPYC, Intel Xeon).", "HSE06 single point, 4 runs (169 atoms): 440 to 830 s each on 16 vCPUs (AMD EPYC, Intel Xeon)."]}